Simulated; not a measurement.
{"formula": "Ni3S2", "space_group": "Cmcm", "property": "relaxed structure and formation energy", "method": {"name": "r²SCAN", "program": "dft", "known_error": "On magnetic metals in our tests, it missed measured formation enthalpies by 0.08 eV per atom and volumes by 2% on average. Its competing phases and elements may have used any of our builds. Put on one zero, their energies agreed within 0.13 meV per atom in nine of ten, but about one magnetic run in fifty ended in another state."}, "notes": ["A learned potential took the relaxation's first steps, and DFT finished it. No distortion of lower symmetry was looked for, except any that an order of spins or orbitals brings, so the crystal may be unstable against one.", "The hull is built from a list of measured and predicted phases of these elements, in the same method. Most of those were relaxed by a learned potential and then loosely by DFT, which in a few left the potential's cell as it was.", "In our tests the cohesive energies of 22 transition metals missed by 0.4 eV per atom on average, and a compound carries its elements' errors in proportion.", "The states at the Fermi level are averaged over about 0.1 eV.", "A label such as Ni1 counts that element's sites, in the structure's order.", "The formation energy is relative to ferromagnetic fcc Ni and orthorhombic S₈.", "The relaxed crystal is itself among the listed phases, one from the Materials Project."], "caution": "Some of these results are doubtful; see the notes after them.", "structure": {"cell": {"a": 3.219, "b": 11.11, "c": 6.795}, "sites": [["Ni", "4c", 0, 0.4643, 0.25], ["Ni", "8f", 0, 0.3337, 0.5684], ["S", "4a", 0, 0, 0], ["S", "4c", 0, 0.2593, 0.25]], "relaxed_in": "r²SCAN", "before_relaxation": {"source": "a calculated one from the Open Quantum Materials Database", "space_group": "Cmcm", "cell": {"a": 3.216, "b": 11.091, "c": 6.842}, "sites": [["Ni", "4c", 0, 0.4622, 0.25], ["Ni", "8f", 0, 0.3344, 0.5662], ["S", "4a", 0, 0, 0], ["S", "4c", 0, 0.2603, 0.25]]}}, "values": {"formation_energy_eV_per_atom": -0.294, "energy_above_hull_meV_per_atom": 137, "cohesive_energy_eV_per_atom": 4.27, "band_gap_eV": 0.0, "states_at_fermi_level_per_eV_per_atom": 0.5, "unenhanced_sommerfeld_coefficient_mJ_per_K2_per_mol_of_atoms": 1.17, "density_g_per_cm3": 6.57, "volume_Å3_per_atom": 12.15, "magnetic_order": "antiferromagnetic", "kind_of_order_is_decided_in_this_method": true, "net_moment_μB_per_formula_unit": 0.0, "dimensions_of_bonding": 3, "is_polar": false, "nearest_neighbours_Å": {"Ni–S": 2.28}, "neighbours": {"Ni1": "5 S (1 at 2.28 and 4 at 2.37 Å) and 4 Ni (2 at 2.56 and 2 at 2.61 Å)", "Ni2": "5 S (2 at 2.28, 1 at 2.32 and 2 at 2.49 Å) and 5 Ni at 2.47 to 2.63 Å", "S1": "8 Ni (4 at 2.37 and 4 at 2.49 Å)", "S2": "7 Ni (5 at 2.28 and 2 at 2.32 Å)"}, "lowest_mixture_of_other_formulas": [{"formula": "NiS", "space_group": "P6_3/mmc", "share_of_atoms": 0.8, "formation_energy_eV_per_atom": -0.486}, {"formula": "Ni", "share_of_atoms": 0.2}], "energy_above_that_mixture_meV_per_atom": 95}, "measured": ["Measured on Ni3S2 (R32): Sommerfeld coefficient 1.62 mJ/(K² mol of atoms) (at low temperatures, by heat-pulse calorimetry).", "Measured on Ni3S2 (R32): band gap 0 eV (a metal, no gap).", "Measured on Ni3S2 (R32): cohesive energy 4.3 eV per atom.", "Measured on Ni3S2 (heazlewoodite, R32): density 5.82 g/cm³ (measured specific gravity, natural mineral).", "Measured on Ni3S2 (heazlewoodite, R32): density 5.82 g/cm³.", "Measured on Ni3S2 (heazlewoodite, R32): density 5.82 g/cm³ (directly measured, natural mineral).", "Measured on Ni3S2 (heazlewoodite, R32): formation enthalpy -202.92 kJ/mol (298.15 K).", "Measured on Ni3S2 (R32): formation enthalpy -47.5 kcal/mol (298 K, H2-H2S equilibrium).", "Measured on Ni3S2 (R32): formation enthalpy -202.9 kJ/mol (298 K).", "Measured on Ni3S2 (R32): volume 13.50 Å³/atom (diffraction).", "Measured on Ni3S2 (R32): volume 13.60 Å³/atom (diffraction)."], "notes_on_the_results": {"notes": ["Through its 5 S, Ni1 shares faces with 2 Ni, edges with 6 Ni, and corners with 16 Ni (Ni–S–Ni 115 to 180°). Through its 5 S, Ni2 shares a face with 1 Ni, edges with 7 Ni, and corners with 15 Ni (Ni–S–Ni 115 to 180°).", "The crystal lies 137 meV per atom above another structure of this formula, a measured one (COD 9000564) in space group R32. That structure has a formation energy of −0.432 eV per atom and 13.1 Å³ per atom, and is listed with 5 atoms in its primitive cell. On its own mesh of k-points, that structure's gap is zero in r²SCAN.", "Only some starts reach its moments, and DFT often gives such a metal moments that the real one lacks, so this one's may not be real."]}, "run_times": {"relaxation_and_ground_state": ["r²SCAN single point, 10 runs (10 atoms): from 9 s (324 k-points, light settings) to 30 s (750 k-points) on 4 vCPUs, summing to 3.0 min.", "r²SCAN single point, 9 runs (20 atoms): from 15 s (144 k-points, spin-polarised, light settings) to 36 s (162 k-points, spin-polarised, light settings) on 16 vCPUs, summing to 3.7 min.", "r²SCAN relaxation, 3 runs: from 10 s (10 atoms, 400 k-points, 5 steps) to 31 s (20 atoms, 160 k-points, spin-polarised, 5 steps) on 16 vCPUs (AMD EPYC), summing to 52 s.", "r²SCAN single point with band energies (20 atoms, 392 k-points, bands at 272 k-points, spin-polarised): 69 s on 16 vCPUs (AMD EPYC).", "Together these used 1.7 vCPU-hours."]}}